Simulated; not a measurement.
{"material": "amorphous HfSiO₄ on Si₃Ge", "family": "amorphous insulators on silicon, germanium and other cubic channels", "design": {"channel": "Si3Ge", "host": "Si", "guest": "Hf", "share": 0.5, "nitrogen": 0}, "what": "one periodic stack of amorphous HfSiO₄ and Si₃Ge(001), with two interfaces", "formula": "Hf20Ge24O96Si84", "method": "A stack is periodic, with two abrupt interfaces on Si₃Ge(001), and has no native oxide, interlayer, hydrogen or fixed charge. The insulator has just enough extra anions to take the electrons of the faces' cut bonds. The channel is an unstrained, ordered cell of eight atoms, and not a random alloy. The insulator was melted and quenched between the faces by the learned potential PET-MAD, with every mass set to 25 u, under restraints that keep the channel whole, its back bonds free of anions, the anions apart and the film unpolarised. Then r²SCAN relaxed it for up to about eight steps at one k-point, with the channel's inner planes held, and lined up the two sides by the potentials at their atoms. The insulator's edges are medians over 6 cells of the glass alone, which PET-MAD quenched and r²SCAN relaxed. They are from PBE0 with 1/ε∞ of exact exchange, in one snapshot of PET-MAD's zero-point and 300 K vibrations. The channel's edges are HSE06's at r²SCAN's lattice, with the valence edge raised as spin–orbit coupling raises r²SCAN's. The code is our DFT code, but for the channel's lattice and spin–orbit shift and the glass's ε∞, which are VASP's.", "check_against_measurements": {"summary": "This method failed its check, against internal photoemission from one group on 12 channels and photoemission from seven groups on silicon. Between channels, a change in the insulator's conduction edge over the channel's valence edge was 0.68 eV off (root mean square), where 0.5 was allowed and predicting no change gives 0.70. A change of insulator was 0.69 eV off for electrons, against 0.64, and 0.87 for holes, against 0.92. Without silica, both were about twice as far off as predicting no change. Against internal photoemission, the conduction edges of insulators other than silica lay 0.5 eV too low on silicon, on average, and 0.5 eV too high on germanium. Barriers for holes were 0.7 eV too high on average, and Al₂O₃'s and HfO₂'s on silicon 0.9 to 2.3 eV too high. Nine of the alloy channels weren't compared, SiGe among them. The channel's gap, which the barrier for electrons subtracts, is unchecked, as are the density, the permittivity and the bonds.", "properties": {}}, "caveats": ["The potential feels no long-range field, and it sets where the ions near the interface end up, and so the interface's dipole. Melting eight pairs again in r²SCAN moved their mean barriers by up to 0.7 eV, and the standard errors leave that out.", "A stack has a gap if r²SCAN gives it over 0.3 eV at its one k-point. The others are averaged in, and the mean is unsound if they are the majority.", "By our own rule, a cell is partly crystallised if its cations' strongest Bragg peak is over half a perfect crystal's. Glassy ones have 0.15 to 0.4 of it, and some lie between.", "The hybrid's gaps of these glasses can miss those of real films by about 2 eV either way. Silica's is 9.9 eV against a measured 8.9 (Afanas'ev and Stesmans, 2000)."], "against_photoemission": "This very pair wasn't compared. In the check's Si₀.₆Hf₀.₄O₂ on Si, the insulator's conduction edge over the channel's valence edge is 0.28 eV above one group's measured value, and the barrier for holes is 1.22 eV above one group's measured value. This design may miss by another amount.", "this_stack": {"electron_barrier_ev": 2.311, "hole_barrier_ev": 4.334, "r2scan_gap_at_one_k_point_ev": 1.253}, "mean_of_all_stacks": {"electron_barrier_ev": 2.419, "hole_barrier_ev": 4.226, "percent_with_a_gap": 80.0}, "partly_crystallised": false, "strongest_bragg_peak_of_the_cations": 0.25, "mean_atom_of_the_channel_faces": {"bonds_to_insulator_anions": 2.0, "bonds_to_insulator_cations": 0.0, "bonds_along_the_face": 0.0, "share_with_under_four_bonds": 0.0}, "largest_force_left_ev_angstrom": 0.203, "quench_ps": 13.8, "structure_from_learned_potential": {"lattice_angstrom": [[10.99, 0.0, 0.0], [0.0, 10.99, 0.0], [0.0, 0.0, 32.499]], "sites_fractional": [["Si", 0.0284, 0.0405, 0.4261], ["Si", 0.2323, 0.2458, 0.4167], ["Si", 0.003, 0.5301, 0.4136], ["Si", 0.2255, 0.7062, 0.4271], ["Si", 0.514, 0.0441, 0.4287], ["Si", 0.7367, 0.2292, 0.4259], ["Si", 0.5357, 0.5342, 0.4304], ["Si", 0.7448, 0.7417, 0.4251], ["Ge", 0.1141, 0.379, 0.3771], ["Si", 0.3821, 0.1381, 0.3803], ["Ge", 0.1283, 0.8749, 0.3886], ["Si", 0.3806, 0.6222, 0.3851], ["Ge", 0.6276, 0.3786, 0.3865], ["Si", 0.8781, 0.1281, 0.3822], ["Ge", 0.6186, 0.8846, 0.3883], ["Si", 0.8745, 0.6483, 0.3756], ["Si", 0.9948, 0.2484, 0.3368], ["Ge", 0.2548, 0.0003, 0.3409], ["Si", 0.0085, 0.7629, 0.3377], ["Ge", 0.2555, 0.502, 0.3385], ["Si", 0.5057, 0.2586, 0.3388], ["Ge", 0.7496, 0.9991, 0.3405], ["Si", 0.4996, 0.7539, 0.3416], ["Ge", 0.7518, 0.503, 0.3391], ["Si", 0.1236, 0.1264, 0.2959], ["Si", 0.3764, 0.3736, 0.2959], ["Si", 0.1236, 0.6264, 0.2959], ["Si", 0.3764, 0.8736, 0.2959], ["Si", 0.6236, 0.1264, 0.2959], ["Si", 0.8764, 0.3736, 0.2959], ["Si", 0.6236, 0.6264, 0.2959], ["Si", 0.8764, 0.8736, 0.2959], ["Si", 0.9986, 0.0014, 0.2546], ["Si", 0.2514, 0.2486, 0.2546], ["Si", 0.9986, 0.5014, 0.2546], ["Si", 0.2514, 0.7486, 0.2546], ["Si", 0.4986, 0.0014, 0.2546], ["Si", 0.7514, 0.2486, 0.2546], ["Si", 0.4986, 0.5014, 0.2546], ["Si", 0.7514, 0.7486, 0.2546], ["Ge", 0.1236, 0.3736, 0.2123], ["Si", 0.3764, 0.1264, 0.2123], ["Ge", 0.1236, 0.8736, 0.2123], ["Si", 0.3764, 0.6264, 0.2123], ["Ge", 0.6236, 0.3736, 0.2123], ["Si", 0.8764, 0.1264, 0.2123], ["Ge", 0.6236, 0.8736, 0.2123], ["Si", 0.8764, 0.6264, 0.2123], ["Si", 0.9986, 0.2486, 0.1691], ["Ge", 0.2514, 0.0014, 0.1691], ["Si", 0.9986, 0.7486, 0.1691], ["Ge", 0.2514, 0.5014, 0.1691], ["Si", 0.4986, 0.2486, 0.1691], ["Ge", 0.7514, 0.0014, 0.1691], ["Si", 0.4986, 0.7486, 0.1691], ["Ge", 0.7514, 0.5014, 0.1691], ["Si", 0.1236, 0.1264, 0.1268], ["Si", 0.3764, 0.3736, 0.1268], ["Si", 0.1236, 0.6264, 0.1268], ["Si", 0.3764, 0.8736, 0.1268], ["Si", 0.6236, 0.1264, 0.1268], ["Si", 0.8764, 0.3736, 0.1268], ["Si", 0.6236, 0.6264, 0.1268], ["Si", 0.8764, 0.8736, 0.1268], ["Si", 0.9982, 0.9986, 0.0854], ["Si", 0.2542, 0.2471, 0.0852], ["Si", 0.9988, 0.5005, 0.0865], ["Si", 0.2591, 0.7407, 0.0842], ["Si", 0.5006, 0.9983, 0.084], ["Si", 0.7564, 0.2467, 0.0858], ["Si", 0.4983, 0.496, 0.0848], ["Si", 0.7511, 0.7547, 0.0861], ["Ge", 0.115, 0.3638, 0.0456], ["Si", 0.3827, 0.1287, 0.0418], ["Ge", 0.1217, 0.863, 0.0462], ["Si", 0.3775, 0.6097, 0.0384], ["Ge", 0.6259, 0.3665, 0.0446], ["Si", 0.8811, 0.128, 0.042], ["Ge", 0.6234, 0.8681, 0.0406], ["Si", 0.8859, 0.6388, 0.0471], ["Si", 0.0261, 0.2245, 0.9979], ["Ge", 0.233, 0.0081, 0.0058], ["Si", 0.0268, 0.7242, 0.9993], ["Ge", 0.2213, 0.4857, 0.9962], ["Si", 0.5253, 0.2315, 0.9984], ["Ge", 0.7361, 0.0228, 0.9998], ["Si", 0.5335, 0.7084, 0.9999], ["Ge", 0.7507, 0.5154, 0.0101], ["O", 0.9144, 0.9535, 0.6621], ["O", 0.1435, 0.1339, 0.4314], ["O", 0.6278, 0.3161, 0.6868], ["O", 0.8136, 0.9978, 0.9539], ["O", 0.6438, 0.5506, 0.6799], ["O", 0.1974, 0.7288, 0.548], ["Hf", 0.9037, 0.2604, 0.7392], ["O", 0.6698, 0.7347, 0.737], ["O", 0.225, 0.3889, 0.9524], ["O", 0.2163, 0.6686, 0.9101], ["O", 0.8369, 0.9269, 0.8694], ["Si", 0.4605, 0.3535, 0.9126], ["O", 0.6301, 0.1331, 0.4401], ["O", 0.9973, 0.4043, 0.5917], ["O", 0.7297, 0.4343, 0.6118], ["O", 0.0631, 0.194, 0.5573], ["O", 0.8576, 0.1594, 0.6923], ["O", 0.4509, 0.6611, 0.7152], ["O", 0.4393, 0.0191, 0.4714], ["Si", 0.0595, 0.2728, 0.6003], ["O", 0.3615, 0.8933, 0.5641], ["Si", 0.302, 0.2698, 0.6492], ["O", 0.64, 0.6147, 0.9867], ["O", 0.9738, 0.1179, 0.7694], ["O", 0.8338, 0.4544, 0.5231], ["O", 0.89, 0.8183, 0.7328], ["O", 0.5996, 0.9298, 0.8524], ["O", 0.3515, 0.0374, 0.8203], ["O", 0.0649, 0.0626, 0.905], ["O", 0.1368, 0.1294, 0.9845], ["Hf", 0.1666, 0.9924, 0.8557], ["O", 0.1209, 0.6218, 0.8367], ["Hf", 0.695, 0.0357, 0.577], ["O", 0.49, 0.0843, 0.7065], ["Si", 0.7353, 0.9615, 0.8364], ["Hf", 0.9417, 0.9318, 0.9182], ["O", 0.6716, 0.8583, 0.5807], ["Hf", 0.6591, 0.1332, 0.6999], ["O", 0.0657, 0.3734, 0.8832], ["O", 0.7186, 0.345, 0.8202], ["Si", 0.893, 0.3853, 0.4842], ["Hf", 0.9901, 0.0323, 0.5326], ["O", 0.8253, 0.4174, 0.722], ["O", 0.1412, 0.8868, 0.6043], ["Si", 0.0926, 0.0372, 0.7604], ["O", 0.8703, 0.6917, 0.5853], ["Si", 0.7517, 0.8547, 0.746], ["O", 0.7881, 0.9896, 0.5265], ["Hf", 0.3781, 0.9836, 0.6773], ["O", 0.4214, 0.3445, 0.6353], ["Si", 0.5892, 0.6228, 0.722], ["O", 0.5374, 0.4621, 0.5599], ["Hf", 0.3813, 0.0567, 0.5275], ["O", 0.1922, 0.3079, 0.6179], ["O", 0.2698, 0.9219, 0.9622], ["O", 0.1817, 0.9806, 0.5299], ["Si", 0.2832, 0.648, 0.5181], ["O", 0.5877, 0.3282, 0.8886], ["O", 0.1846, 0.1754, 0.8525], ["O", 0.6003, 0.5408, 0.8516], ["O", 0.9821, 0.8066, 0.9618], ["O", 0.3153, 0.9109, 0.8801], ["O", 0.5208, 0.2193, 0.8071], ["Hf", 0.5014, 0.7862, 0.5915], ["O", 0.7972, 0.444, 0.886], ["Hf", 0.3323, 0.7932, 0.9261], ["O", 0.3108, 0.2143, 0.5338], ["Si", 0.0952, 0.6842, 0.8818], ["Hf", 0.9693, 0.8374, 0.6114], ["O", 0.9801, 0.026, 0.4728], ["O", 0.4969, 0.6342, 0.6193], ["O", 0.2747, 0.3203, 0.4572], ["Si", 0.464, 0.5762, 0.8664], ["O", 0.4788, 0.763, 0.9584], ["O", 0.4441, 0.721, 0.8728], ["Si", 0.3554, 0.7427, 0.7421], ["O", 0.2833, 0.716, 0.4735], ["O", 0.4247, 0.7898, 0.7832], ["O", 0.1214, 0.9522, 0.7991], ["O", 0.6093, 0.4974, 0.749], ["Hf", 0.553, 0.4624, 0.6222], ["O", 0.4777, 0.8937, 0.638], ["Hf", 0.4421, 0.8799, 0.8345], ["O", 0.9044, 0.4844, 0.4476], ["Si", 0.5414, 0.5679, 0.5264], ["O", 0.718, 0.2086, 0.7562], ["O", 0.2058, 0.1337, 0.7499], ["O", 0.3121, 0.8553, 0.7144], ["O", 0.8963, 0.0223, 0.5948], ["O", 0.9692, 0.8529, 0.5446], ["O", 0.072, 0.8329, 0.8784], ["Hf", 0.8558, 0.5053, 0.5801], ["O", 0.4239, 0.6642, 0.5362], ["Hf", 0.2236, 0.5296, 0.7999], ["O", 0.7066, 0.9672, 0.7191], ["O", 0.9822, 0.6187, 0.9035], ["Hf", 0.1533, 0.2548, 0.9123], ["O", 0.5124, 0.5154, 0.4801], ["O", 0.3052, 0.122, 0.6475], ["O", 0.113, 0.6095, 0.9862], ["Hf", 0.1986, 0.3367, 0.5113], ["O", 0.0814, 0.9547, 0.7186], ["O", 0.7337, 0.1073, 0.828], ["Si", 0.6848, 0.4303, 0.7108], ["O", 0.7277, 0.1052, 0.6358], ["O", 0.0187, 0.7619, 0.6657], ["O", 0.7533, 0.8843, 0.7943], ["Hf", 0.7926, 0.7965, 0.5306], ["Hf", 0.349, 0.2151, 0.8254], ["O", 0.437, 0.5, 0.9089], ["O", 0.1116, 0.612, 0.4347], ["O", 0.0274, 0.3339, 0.4923], ["Si", 0.6765, 0.4168, 0.8614], ["Si", 0.203, 0.28, 0.74], ["O", 0.9857, 0.1964, 0.6345], ["O", 0.0691, 0.3395, 0.7401], ["O", 0.6434, 0.635, 0.4311], ["O", 0.6198, 0.1285, 0.9831], ["O", 0.9973, 0.2803, 0.9524], ["Si", 0.8812, 0.0957, 0.6447], ["O", 0.2684, 0.3412, 0.782], ["O", 0.2506, 0.6457, 0.7566], ["O", 0.6535, 0.6634, 0.5338], ["O", 0.8455, 0.4615, 0.9719], ["O", 0.272, 0.3087, 0.6975], ["Si", 0.6667, 0.2161, 0.8038], ["Si", 0.2129, 0.8695, 0.5617], ["O", 0.3552, 0.2773, 0.8872], ["O", 0.7994, 0.7765, 0.4703], ["O", 0.2414, 0.5088, 0.5204], ["O", 0.3694, 0.5265, 0.8315], ["Si", 0.9815, 0.8659, 0.6984], ["Hf", 0.9379, 0.4531, 0.9199], ["O", 0.4696, 0.3059, 0.9595], ["O", 0.5365, 0.0828, 0.5569], ["O", 0.8001, 0.2787, 0.4685]]}, "structure_after_r2scan": {"lattice_angstrom": [[10.99, 0.0, 0.0], [0.0, 10.99, 0.0], [0.0, 0.0, 32.499]], "sites_fractional": [["Si", 0.0261, 0.0377, 0.4244], ["Si", 0.2308, 0.2381, 0.4138], ["Si", 0.0051, 0.5285, 0.4141], ["Si", 0.2248, 0.7094, 0.4234], ["Si", 0.5118, 0.0428, 0.4277], ["Si", 0.7382, 0.2219, 0.424], ["Si", 0.5296, 0.5282, 0.4272], ["Si", 0.738, 0.7351, 0.4243], ["Ge", 0.1117, 0.376, 0.3771], ["Si", 0.3816, 0.1334, 0.3787], ["Ge", 0.1257, 0.8746, 0.3873], ["Si", 0.3782, 0.6205, 0.3833], ["Ge", 0.6272, 0.3734, 0.3862], ["Si", 0.8776, 0.1238, 0.3804], ["Ge", 0.6158, 0.8819, 0.3884], ["Si", 0.8738, 0.6445, 0.3764], ["Si", 0.9933, 0.247, 0.336], ["Ge", 0.253, 0.9984, 0.3396], ["Si", 0.0056, 0.76, 0.3374], ["Ge", 0.2527, 0.4999, 0.3378], ["Si", 0.5048, 0.2564, 0.338], ["Ge", 0.7476, 0.9962, 0.3396], ["Si", 0.4988, 0.7521, 0.3407], ["Ge", 0.7509, 0.5011, 0.339], ["Si", 0.1236, 0.1264, 0.2959], ["Si", 0.3764, 0.3736, 0.2959], ["Si", 0.1236, 0.6264, 0.2959], ["Si", 0.3764, 0.8736, 0.2959], ["Si", 0.6236, 0.1264, 0.2959], ["Si", 0.8764, 0.3736, 0.2959], ["Si", 0.6236, 0.6264, 0.2959], ["Si", 0.8764, 0.8736, 0.2959], ["Si", 0.9986, 0.0014, 0.2546], ["Si", 0.2514, 0.2486, 0.2546], ["Si", 0.9986, 0.5014, 0.2546], ["Si", 0.2514, 0.7486, 0.2546], ["Si", 0.4986, 0.0014, 0.2546], ["Si", 0.7514, 0.2486, 0.2546], ["Si", 0.4986, 0.5014, 0.2546], ["Si", 0.7514, 0.7486, 0.2546], ["Ge", 0.1236, 0.3736, 0.2123], ["Si", 0.3764, 0.1264, 0.2123], ["Ge", 0.1236, 0.8736, 0.2123], ["Si", 0.3764, 0.6264, 0.2123], ["Ge", 0.6236, 0.3736, 0.2123], ["Si", 0.8764, 0.1264, 0.2123], ["Ge", 0.6236, 0.8736, 0.2123], ["Si", 0.8764, 0.6264, 0.2123], ["Si", 0.9986, 0.2486, 0.1691], ["Ge", 0.2514, 0.0014, 0.1691], ["Si", 0.9986, 0.7486, 0.1691], ["Ge", 0.2514, 0.5014, 0.1691], ["Si", 0.4986, 0.2486, 0.1691], ["Ge", 0.7514, 0.0014, 0.1691], ["Si", 0.4986, 0.7486, 0.1691], ["Ge", 0.7514, 0.5014, 0.1691], ["Si", 0.1236, 0.1264, 0.1268], ["Si", 0.3764, 0.3736, 0.1268], ["Si", 0.1236, 0.6264, 0.1268], ["Si", 0.3764, 0.8736, 0.1268], ["Si", 0.6236, 0.1264, 0.1268], ["Si", 0.8764, 0.3736, 0.1268], ["Si", 0.6236, 0.6264, 0.1268], ["Si", 0.8764, 0.8736, 0.1268], ["Si", 0.9981, 0.9996, 0.0847], ["Si", 0.2536, 0.2462, 0.085], ["Si", 0.9979, 0.4991, 0.0867], ["Si", 0.2554, 0.7463, 0.0841], ["Si", 0.4978, 0.9998, 0.0841], ["Si", 0.7565, 0.2472, 0.0847], ["Si", 0.4979, 0.4975, 0.085], ["Si", 0.7504, 0.7527, 0.0858], ["Ge", 0.1155, 0.3641, 0.0454], ["Si", 0.38, 0.1286, 0.0401], ["Ge", 0.1201, 0.8682, 0.0434], ["Si", 0.3774, 0.617, 0.0399], ["Ge", 0.6243, 0.3692, 0.044], ["Si", 0.8811, 0.1257, 0.0396], ["Ge", 0.6189, 0.868, 0.0415], ["Si", 0.8807, 0.631, 0.0463], ["Si", 0.0302, 0.2243, 0.997], ["Ge", 0.2353, 0.0086, 0.001], ["Si", 0.0187, 0.7229, 0.001], ["Ge", 0.2235, 0.4982, 0.0005], ["Si", 0.5242, 0.2342, 0.9986], ["Ge", 0.728, 0.0188, 0.0009], ["Si", 0.5289, 0.7125, 0.9995], ["Ge", 0.7448, 0.514, 0.0066], ["O", 0.8877, 0.9322, 0.6642], ["O", 0.1405, 0.132, 0.4329], ["O", 0.5811, 0.2862, 0.6827], ["O", 0.7764, 0.9726, 0.9525], ["O", 0.5946, 0.5259, 0.6764], ["O", 0.1906, 0.7241, 0.5439], ["Hf", 0.8569, 0.2427, 0.7387], ["O", 0.6213, 0.7043, 0.7365], ["O", 0.2386, 0.4049, 0.9556], ["O", 0.2081, 0.6671, 0.9125], ["O", 0.7934, 0.8922, 0.8657], ["Si", 0.4693, 0.3535, 0.9105], ["O", 0.6291, 0.13, 0.4401], ["O", 0.9414, 0.3877, 0.5968], ["O", 0.6785, 0.42, 0.6068], ["O", 0.9959, 0.1758, 0.5582], ["O", 0.8152, 0.1339, 0.6929], ["O", 0.4038, 0.6365, 0.7115], ["O", 0.4332, 0.0188, 0.4703], ["Si", 0.0072, 0.2563, 0.6004], ["O", 0.3388, 0.8915, 0.5628], ["Si", 0.2538, 0.255, 0.6476], ["O", 0.6348, 0.6186, 0.9861], ["O", 0.9261, 0.1011, 0.7695], ["O", 0.8282, 0.4295, 0.5223], ["O", 0.8406, 0.7823, 0.7288], ["O", 0.558, 0.9219, 0.8479], ["O", 0.3342, 0.0362, 0.8114], ["O", 0.0035, 0.0338, 0.9047], ["O", 0.1454, 0.1392, 0.9786], ["Hf", 0.1236, 0.9806, 0.8634], ["O", 0.111, 0.6098, 0.8401], ["Hf", 0.6696, 0.0166, 0.5748], ["O", 0.4456, 0.0612, 0.7076], ["Si", 0.697, 0.9405, 0.8332], ["Hf", 0.8954, 0.8978, 0.9164], ["O", 0.635, 0.839, 0.5746], ["Hf", 0.6162, 0.1049, 0.6981], ["O", 0.0794, 0.379, 0.8834], ["O", 0.7065, 0.3254, 0.8132], ["Si", 0.8998, 0.3744, 0.4838], ["Hf", 0.9616, 0.0175, 0.5296], ["O", 0.7752, 0.3929, 0.7172], ["O", 0.1212, 0.8685, 0.6035], ["Si", 0.0471, 0.0222, 0.763], ["O", 0.8457, 0.6781, 0.5862], ["Si", 0.7049, 0.8252, 0.7426], ["O", 0.7679, 0.9742, 0.5253], ["Hf", 0.3334, 0.9672, 0.6766], ["O", 0.3703, 0.3332, 0.6326], ["Si", 0.5406, 0.595, 0.7193], ["O", 0.4887, 0.45, 0.5556], ["Hf", 0.3608, 0.0504, 0.5249], ["O", 0.1444, 0.2876, 0.6154], ["O", 0.2671, 0.925, 0.9558], ["O", 0.1557, 0.9754, 0.5296], ["Si", 0.2842, 0.6574, 0.5126], ["O", 0.5959, 0.327, 0.8862], ["O", 0.1883, 0.1531, 0.8672], ["O", 0.5917, 0.5298, 0.8433], ["O", 0.9612, 0.7954, 0.9632], ["O", 0.2853, 0.8962, 0.8739], ["O", 0.4955, 0.2196, 0.8113], ["Hf", 0.4678, 0.7795, 0.5918], ["O", 0.8049, 0.4389, 0.8719], ["Hf", 0.3314, 0.789, 0.9221], ["O", 0.2887, 0.2072, 0.5327], ["Si", 0.0843, 0.6707, 0.8852], ["Hf", 0.9482, 0.82, 0.612], ["O", 0.9683, 0.0153, 0.4698], ["O", 0.456, 0.6226, 0.6159], ["O", 0.2871, 0.3154, 0.4524], ["Si", 0.4572, 0.568, 0.8608], ["O", 0.473, 0.7648, 0.9575], ["O", 0.4298, 0.7118, 0.867], ["Si", 0.3093, 0.7202, 0.7382], ["O", 0.2837, 0.7323, 0.4697], ["O", 0.3805, 0.7761, 0.7775], ["O", 0.0841, 0.9595, 0.8054], ["O", 0.558, 0.4667, 0.7447], ["Hf", 0.5034, 0.4482, 0.6176], ["O", 0.4446, 0.8854, 0.6386], ["Hf", 0.403, 0.8743, 0.827], ["O", 0.9135, 0.4826, 0.4503], ["Si", 0.528, 0.5539, 0.5237], ["O", 0.67, 0.1802, 0.7539], ["O", 0.1555, 0.1146, 0.7458], ["O", 0.264, 0.8289, 0.7088], ["O", 0.8627, 0.9917, 0.5968], ["O", 0.949, 0.8359, 0.5442], ["O", 0.044, 0.8126, 0.8794], ["Hf", 0.8104, 0.4934, 0.5779], ["O", 0.4268, 0.6715, 0.5309], ["Hf", 0.2006, 0.5111, 0.8022], ["O", 0.6597, 0.9341, 0.7138], ["O", 0.9737, 0.6041, 0.908], ["Hf", 0.1726, 0.2772, 0.9181], ["O", 0.5022, 0.5062, 0.4768], ["O", 0.2644, 0.1073, 0.6465], ["O", 0.1115, 0.6139, 0.9881], ["Hf", 0.2117, 0.3446, 0.5048], ["O", 0.0359, 0.9199, 0.7269], ["O", 0.7044, 0.0878, 0.8262], ["Si", 0.6346, 0.4025, 0.7061], ["O", 0.6915, 0.0758, 0.6352], ["O", 0.9945, 0.7431, 0.6664], ["O", 0.7085, 0.8665, 0.7899], ["Hf", 0.7756, 0.778, 0.5309], ["Hf", 0.3235, 0.2045, 0.8266], ["O", 0.4435, 0.4991, 0.9052], ["O", 0.1158, 0.6111, 0.4338], ["O", 0.038, 0.3311, 0.4936], ["Si", 0.6745, 0.4094, 0.8536], ["Si", 0.1575, 0.2619, 0.739], ["O", 0.9449, 0.1739, 0.636], ["O", 0.0226, 0.3189, 0.7393], ["O", 0.638, 0.6275, 0.43], ["O", 0.6179, 0.13, 0.9841], ["O", 0.0023, 0.2904, 0.9525], ["Si", 0.8446, 0.0695, 0.6459], ["O", 0.2263, 0.3182, 0.7821], ["O", 0.2107, 0.6214, 0.7562], ["O", 0.6589, 0.6172, 0.5348], ["O", 0.8154, 0.4551, 0.9629], ["O", 0.2252, 0.2933, 0.6961], ["Si", 0.637, 0.198, 0.8029], ["Si", 0.1906, 0.8635, 0.56], ["O", 0.3571, 0.282, 0.8874], ["O", 0.7859, 0.7649, 0.471], ["O", 0.2498, 0.517, 0.5127], ["O", 0.356, 0.5116, 0.8284], ["Si", 0.9447, 0.8382, 0.7002], ["Hf", 0.9241, 0.4372, 0.9156], ["O", 0.4778, 0.3074, 0.9576], ["O", 0.5135, 0.0733, 0.5554], ["O", 0.8152, 0.2663, 0.4647]]}, "definitions": "The barrier for holes is the channel's valence edge less the insulator's, and that for electrons is the insulator's conduction edge less the channel's. By our own rule, the glass's valence edge passes over one filled level for every 20 anions, which in oxides usually puts it 0.2 to 0.7 eV under the highest, and with nitrogen can put it further. Its conduction edge passes over up to as many empty levels that are spread over fewer than ten atoms.", "run_times": ["r²SCAN and HSE06 on the channel's crystal in our DFT code (8 atoms): 120 s on 16 vCPUs (Intel Xeon).", "melt, quench and vibrations of the glass with PET-MAD, 6 runs (108 atoms): 848 to 2,033 s each on 4 vCPUs (AMD EPYC, Intel Xeon).", "r²SCAN relaxation of the glass in our DFT code, 6 runs (108 atoms): 125 to 521 s each on 16 vCPUs (AMD EPYC, Intel Xeon).", "levels of the glass in our DFT code, once with HSE06 and twice with dielectric-dependent PBE0, 6 runs (108 atoms): 339 to 556 s each on 16 vCPUs (AMD EPYC).", "melt and quench of the insulator on the channel with PET-MAD, 10 runs (224 atoms): 1,033 to 1,814 s each on 16 vCPUs (AMD EPYC).", "r²SCAN relaxation of the stack in our DFT code, 10 runs (224 atoms): 149 to 433 s each on 16 vCPUs (AMD EPYC, Intel Xeon)."]}